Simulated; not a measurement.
{"formula": "CuSbTeO6", "space_group": "P-31c", "property": "orbital make-up of the electronic states", "method": {"name": "r²SCAN+U (U = 3 eV on Cu), with Löwdin's projections of the states", "program": "our DFT code", "known_error": "In our tests on eleven compounds of Cr to Ni, VASP's U, which acts on other orbitals than our DFT code's, gave the d states 1 to 9 points more of the valence edge, in one made the lowest empty state another band's, and moved the d states' centre up by up to 0.4 eV and the anion's p down by up to 0.6 in the five where those were compared, while another choice of orbitals often changes a share by 10 to 60% of itself."}, "notes": ["Our DFT code projects the states on free atoms' orbitals, made orthogonal by Löwdin's method, and our own script averages over energy, so counts and shares are approximate.", "A shell's centre is the mean energy of the middle 80% of its filled states, over all its element's atoms, and its marks are the means around their 10% and 90% points. Its count includes its share of the bonds, so a formally empty shell has one too.", "What a shell has below the lowest energy that is counted, as in the 2s bands of N, O and F, is left out, so its count can be short.", "Energies are from the Fermi level, and states are counted down to −12 eV, or −17 for Sb 5s and Te 5s. A shell may have gaps between its marks, so its centre is a mean and needn't be a level. Weight in a distant band can pull a mark far out, and the centre too.", "The U lowers the filled states of the shell that it acts on and raises the empty ones, so these figures depend on its size.", "Densities of states are of both spins, and are converged to about 5%, except beside narrow peaks and in dips. Those at the Fermi level are averaged over about 0.1 eV, so beside a steep edge they take in its tail.", "The rest of the states lies in shells that aren't named, such as most elements' outer s, or in no orbital, as between the atoms. Most metals' empty p shells aren't projected on, so their neighbours' counts and shares take in part of that weight.", "These states are calculated without spin–orbit coupling, which would split Sb 5p and Te 5p."], "caution": "The crystal's structure or ground state is in some doubt; see the notes after the results.", "structure": {"cell": {"a": 5.21, "c": 9.455}, "sites": [["Cu", "2b", 0, 0, 0], ["Sb", "2c", "1/3", "2/3", 0.25], ["Te", "2d", "2/3", "1/3", 0.25], ["O", "12i", 0.0079, 0.3694, 0.6366]], "relaxed_in": "r²SCAN+U (U = 3 eV on Cu)", "starting_structure": "a calculated one from the Alexandria database"}, "values": {"filled_shells": {"Cu 3d": {"electrons_per_atom": 9.9, "centre_eV": -0.69, "lower_mark_eV": -1.9, "upper_mark_eV": -0.1}, "Sb 5s": {"electrons_per_atom": 0.8, "centre_eV": -10.27, "lower_mark_eV": -12.6, "upper_mark_eV": -8.5}, "Sb 5p": {"electrons_per_atom": 1.1, "centre_eV": -6.87, "lower_mark_eV": -8.3, "upper_mark_eV": -4.9}, "Te 5s": {"electrons_per_atom": 0.8, "centre_eV": -11.91, "lower_mark_eV": -12.8, "upper_mark_eV": -8.6}, "Te 5p": {"electrons_per_atom": 1.3, "centre_eV": -7.58, "lower_mark_eV": -8.3, "upper_mark_eV": -5.6}, "O 2p": {"electrons_per_atom": 4.9, "centre_eV": -4.79, "lower_mark_eV": -8.1, "upper_mark_eV": -3.0}}, "states_at_the_fermi_level_per_eV_per_atom": null, "mean_states_per_eV_per_atom_in_ranges_from_the_fermi_level": {"−1.5 to 0 eV": 0.74, "−0.3 to 0 eV": 1.02, "0 to 0.3 eV": 0.009, "0 to 1.5 eV": 0.032}, "shares_at_the_fermi_level_percent": {"Cu 3d": 81, "O 2p": 15, "the rest": 3}, "states_at_the_fermi_level_per_eV_per_atom_of_its_element": null}, "ground_state": {"method": "r²SCAN+U", "program": "our DFT code", "energy_above_hull_meV_per_atom": 104, "magnetic_order": "none"}, "notes_on_the_results": {"notes": ["No value is given for the states at the Fermi level, since the states vary too steeply with energy there for an average to describe them.", "Within 1.5 eV of the Fermi level the density of states, per eV and atom and averaged over about 0.1 eV, is highest (2.67) at −0.85 eV. It stays above half of that from −0.97 to −0.73 eV. Unaveraged, it is under 0.002, as in a gap or a very light band, from about −2.72 to −1.02 eV.", "The remaining notes are on the crystal's structure and ground state.", "The crystal comes out as a metal with its U, which suits insulators: a U favours moments, and an order of charges or orbitals that would open a gap can be missed."]}, "run_times": {"this_property": ["Our DFT code, r²SCAN+U single point with density of states (18 atoms, 256 k-points, 1,575-point k-mesh for the density of states): 31 s on 16 vCPUs (AMD EPYC)."]}}